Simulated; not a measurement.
{"material": "amorphous Hf₅₃Ti₁₉Ta₁₈Zr₁₀ oxide", "nominal_atomic_percent": {"Hf": 17.15, "O": 67.64, "Ta": 5.83, "Ti": 6.15, "Zr": 3.24}, "how_its_cells_were_made": "The learned potential PET-MAD-S 1.6 cooled 6 melts of about 100 atoms (starting temperature 3800 to 4400 K) at 85 to 96 K/ps, with its pressure corrected to DFT's, to 45% of their starting temperature, and then to 300 K in a few ps. VASP, in r²SCAN+rVV10 without spin, then relaxed each glass's atoms and volume at 0 K. Springs kept the hot anions from pairing. So fast a quench leaves more disorder than a real glass has, and the composition may really crystallise or unmix.", "cell": "Number 5 of 6. One cell's values scatter about the glass's.", "atoms_in_the_cell": {"Hf": 17, "O": 67, "Ta": 6, "Ti": 6, "Zr": 3}, "structure": {"method": "A learned potential's quench, last relaxed in r²SCAN+rVV10 by our DFT code.", "cubic_cell_side_angstrom": 10.565, "positions_angstrom": {"Hf": [[9.66, 5.96, 4.07], [6.6, 5.35, 6.32], [4.91, 8.0, 8.43], [3.85, 8.6, 3.47], [8.68, 1.26, 0.66], [9.0, 0.11, 8.16], [6.77, 7.18, 3.34], [8.63, 8.65, 5.69], [1.79, 5.71, 2.28], [0.89, 2.28, 8.32], [5.61, 2.09, 0.1], [1.76, 0.24, 1.01], [4.74, 3.87, 3.35], [8.26, 3.68, 8.63], [6.46, 0.09, 3.36], [6.49, 9.29, 0.31], [3.44, 6.48, 5.79]], "O": [[6.1, 3.46, 1.79], [2.77, 8.31, 5.23], [9.45, 1.64, 6.63], [4.62, 10.3, 4.34], [4.5, 4.12, 10.45], [4.75, 8.17, 10.51], [7.69, 3.61, 6.47], [7.47, 1.71, 8.18], [10.26, 8.01, 10.54], [2.56, 7.94, 7.99], [5.01, 1.86, 3.33], [8.97, 3.13, 1.88], [2.13, 6.32, 0.15], [10.14, 7.08, 5.76], [3.22, 7.21, 2.15], [9.1, 8.64, 7.81], [2.12, 0.4, 5.16], [7.7, 6.62, 5.2], [3.04, 0.96, 7.78], [10.05, 9.93, 5.17], [0.16, 6.83, 2.48], [1.65, 1.75, 10.14], [4.31, 4.64, 6.55], [10.12, 4.54, 5.55], [2.81, 5.47, 4.19], [6.81, 8.07, 9.05], [0.62, 0.18, 7.59], [8.26, 5.25, 10.28], [3.09, 3.0, 4.45], [6.56, 0.7, 1.29], [7.52, 2.87, 10.43], [4.21, 6.14, 9.06], [3.09, 10.24, 2.42], [1.07, 4.03, 1.05], [5.77, 8.85, 2.29], [6.31, 4.6, 8.34], [5.97, 6.02, 1.72], [10.52, 1.23, 1.35], [4.96, 7.11, 4.26], [8.26, 10.22, 10.02], [1.33, 2.64, 6.35], [8.45, 5.8, 7.67], [4.46, 9.58, 7.24], [5.29, 6.93, 6.8], [8.15, 5.49, 2.82], [7.01, 9.07, 4.47], [9.7, 1.75, 9.4], [7.6, 1.4, 4.31], [0.18, 6.67, 8.58], [8.52, 10.14, 2.11], [4.91, 2.46, 8.75], [0.6, 4.49, 3.45], [5.51, 1.54, 6.29], [0.62, 9.46, 1.99], [2.06, 1.97, 2.36], [5.5, 0.12, 9.56], [1.93, 9.42, 10.11], [10.25, 3.97, 8.19], [7.7, 10.34, 6.62], [8.88, 7.9, 3.54], [2.49, 3.73, 8.94], [3.78, 1.71, 0.71], [7.95, 7.86, 0.83], [6.02, 4.67, 4.53], [0.01, 2.05, 4.05], [3.43, 4.49, 1.87], [1.74, 5.43, 6.5]], "Ta": [[3.27, 1.16, 3.78], [9.6, 8.55, 1.86], [2.69, 3.24, 0.31], [4.4, 4.3, 8.39], [7.39, 1.74, 6.15], [1.44, 7.66, 9.63]], "Ti": [[10.3, 5.65, 7.04], [1.5, 4.06, 5.22], [0.17, 2.79, 2.4], [0.18, 0.99, 5.49], [7.61, 4.46, 1.34], [4.85, 0.79, 7.87]], "Zr": [[4.36, 6.27, 0.63], [2.41, 9.8, 6.9], [8.66, 7.2, 9.36]]}}, "density": {"method": "The volume that VASP's r²SCAN+rVV10 gave after the learned potential's quench.", "known_error": "It was 4% from the measured density (root mean square) in 45 oxide glasses and dense films.", "g_per_cm3": 8.1}, "thermal_conductivity": {"method": "Calculated by the harmonic theory of Allen and Feldman, in r²SCAN+rVV10 without spin, by our plane-wave PAW DFT code. That relaxed the cell's atoms again at its volume, to 0.003 eV/Å, and found its force constants by perturbation theory, at 500 eV and Γ. They were interpolated to 4×4×4 wavevectors, with the long-ranged forces of the Born charges. A mode's diffusivity sums its couplings to the others by the heat flux, and we gave that sum's delta function a Gaussian's standard deviation of 1.2 meV, which is four spacings of the lower half of the modes. The modes have Bose–Einstein statistics, and the structure is frozen at every temperature. Anharmonicity, the long free paths of sound waves, any electrons' heat and a film's interfaces are left out.", "known_error": "It usually reads low, and it failed its check on films. For about 55 bulk oxide glasses at room temperature, it gave a median 0.8 of the measured value, and 0.65 to 1.1 for eight in ten. About a quarter of those were measured as diffusivities, which we multiplied by our own heat capacities. For 19 oxide and nitride films the median was 0.8 too, but that range was 0.5 to 1.6, and it predicted the changes between one laboratory's films no better than assuming none. In–Zn and In–Ga–Zn oxides read 0.45 to 0.75, and no oxide of Hf or Zr could be checked. Other temperatures are nearly unchecked, and the cold values can be much lower still, as Si₃N₄'s was at 100 K.", "cautions": ["Some of these results are doubtful; see the notes after them."], "at_300_k_w_per_m_k": 0.859, "along_x_y_and_z_at_300_k_w_per_m_k": [0.826, 0.887, 0.866], "by_temperature_w_per_m_k": {"100 K": 0.394, "150 K": 0.562, "200 K": 0.692, "250 K": 0.789, "300 K": 0.859, "400 K": 0.948, "500 K": 0.998, "600 K": 1.03}, "notes_on_the_results": {"cautions": ["In this cell, the Bragg reflections are near or over our limit for a glass, so there may be some crystalline order."]}}, "dielectric_response": {"method": "Perturbation theory in r²SCAN+rVV10 by our DFT code, on a shifted 2×2×2 mesh, with the ions' part from the harmonic modes at Γ. One soft mode can dominate that part in a cell.", "known_error": "These weren't themselves checked against measurements. In 356 oxide cells both constants were a median 2% above those of a method in VASP, whose static constant erred by about 25% against measured oxides. That one was 1.6 to 1.8 times too high for five of nine films with much La or Zr, and only 0.4 to 0.6 of the four highest measured constants, those of Nb₂O₅, SrTa₂O₆, LaLuO₃ and a bismuth borate.", "electronic_dielectric_constant": 4.77, "static_dielectric_constant": 23.9, "mean_born_charges_e": {"Hf": 5.18, "O": -2.55, "Ta": 5.94, "Ti": 5.23, "Zr": 5.26}}, "run_times": ["r²SCAN+rVV10 relaxation, perturbation theory with a field and Allen–Feldman sums in our DFT code (99 atoms): 663 s on 16 vCPUs (AMD EPYC)."]}